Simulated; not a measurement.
{"formula": "Zr2Ga", "space_group": "I4/mcm", "property": "relaxed structure and ground state", "method": {"name": "optB88-vdW", "program": "VASP 6.6.1", "in_general": "The crystal is relaxed with density functional theory in VASP, a plane-wave PAW code, using optB88-vdW, a nonlocal van der Waals functional, with spin. DFT starts from a learned potential's guess (PET-MAD or PET-OMat) where that lies near the starting structure, and from the starting structure too where the guess goes far. A few collinear magnetic orders are tried wherever a moment survives, and the relaxation keeps the starting symmetry unless such an order lowers it. All this is at 0 K, for perfectly ordered crystals, without zero-point energy, spin–orbit coupling or a Hubbard U. VASP gives the energies, forces and stresses, and our own optimiser moves the atoms and the cell, with the stress corrected for the finite cutoff."}, "structure": {"cell": {"a": 6.694, "c": 5.438}, "sites": [["Zr", "8h", 0.153, 0.653, 0], ["Ga", "4a", 0, 0, 0.25]], "relaxed_in": "optB88-vdW", "starting_structure": "a measured one from the Crystallography Open Database", "before_relaxation": {"space_group": "I4/mcm", "cell": {"a": 6.708, "c": 5.437}, "sites": [["Zr", "8h", 0.1543, 0.6543, 0], ["Ga", "4a", 0, 0, 0.25]]}}, "values": {"volume_Å3_per_atom": 20.31, "density_g_per_cm3": 6.87, "formation_energy_eV_per_atom": -0.458, "band_gap_eV": 0.0, "magnetic_order": "none"}, "measured": ["Measured at an unlisted temperature: a = 6.708 Å and c = 5.437 Å (Havinga et al., Journal of the Less-Common Metals 27, 169, 1972; COD 1524521). The relaxed volume is 0.4% smaller. In the measured cell, the relaxed fractional coordinates put every atom within 0.02 Å of its measured place."], "notes_on_the_results": {"notes": ["Relaxed Zr₂Ga: space group I4/mcm, 6 atoms in the primitive cell, 20.31 Å³ per atom, 6.87 g/cm³", "Neighbours: Zr has 4 Ga at 2.88 Å and 11 Zr (1 at 2.90 and 10 at 3.28 to 3.59 Å). Ga has 2 Ga at 2.72 Å and 8 Zr at 2.88 Å.", "Formation energy: −0.458 eV per atom, from hcp Zr (space group P6_3/mmc) and α-Ga (space group Cmce).", "Magnetism: no moments. No lower state came from starting with parallel spins.", "Band gap (optB88-vdW): none, so it is a metal. The density of states at the Fermi level, averaged over about 0.1 eV, is 0.97 per eV per atom."]}, "run_times": {"this_calculation": ["VASP, optB88-vdW single point, 4 runs (6 atoms): from 26 s (45 k-points, spin-polarised, light settings) to 53 s (192 k-points, spin-polarised, light settings) on 16 vCPUs (Intel Xeon), summing to 2.6 min.", "The learned potential PET-OMat, finite-difference Hessian to precondition DFT's relaxation (6 atoms): 10 s on 4 vCPUs (AMD EPYC).", "VASP, optB88-vdW relaxation (6 atoms, 192 k-points, 5 steps): 2.6 min on 16 vCPUs (AMD EPYC).", "VASP, optB88-vdW single point with band energies (6 atoms, 7×7×7 k-mesh, bands at 94 k-points): 94 s on 16 vCPUs (AMD EPYC).", "Together these used 1.8 vCPU-hours."]}}